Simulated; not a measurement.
{"conductor": "HfN (rock salt)", "boundary": "Σ3 (22-1)/(001)[1-10] asymmetric tilt boundary", "disorientation_deg": 60.0, "series": ["The resistance of grain boundaries in HfN (rock salt): the misorientation of the (111) twin, on other planes through [1-10]", "The resistance of the Σ3 (22-1)/(001)[1-10] asymmetric tilt boundary in cubic conductors"], "method": "Landauer transmission at zero bias between two semi-infinite perfect crystals, from plane-wave PAW DFT in our DFT code, in r²SCAN, PBEsol and LAK (the meta-GGA of Lebeda, Aschebrock and Kümmel), all on one structure. The junction's potential comes from a slab of 276 atoms, with about 15 Å or more of each crystal, k-points that span 57 Å or more, Fermi–Dirac occupations at 300 K and no search for lower electronic states. Each crystal's potential comes from a bulk run of its own. The plane waves fade out smoothly around 510 eV in r²SCAN, 480 eV in PBEsol and 570 eV in LAK. The conductance per area, G, is averaged over the electrons' energies at 300 K, with the atoms at rest, and is summed over 431 inequivalent k-points in r²SCAN, which the program refined. With G₁ and G₂ the perfect crystals' ballistic conductances, the specific resistance is 1/G − (1/G₁ + 1/G₂)/2, a formula that takes the arriving electrons' directions to be randomised. 1 fΩ m² is 10⁻¹⁵ Ω m². In r²SCAN, PBEsol and LAK we left out the program's second self-consistent run, at 300 K and on refined k-points.", "structure_found_by": "The clean boundary is flat, ordered and at 0 K. 1,352 trials on interatomic potentials, ranked by the learned potential PET-MAD, proposed its forms, at the crystal's own composition. r²SCAN relaxed the best in a periodic bicrystal, whose boundaries are about 15 Å apart, and this is the lowest that ended soundly, or the simplest that ties with it. It was then set between two perfect crystals at r²SCAN's lattice, which were held at the offset of that bicrystal's grains, and r²SCAN relaxed the 22 Å between them again, in a slab with about 7 Å or more of each.", "tests": "On 15 ordered grain boundaries in 11 conductors, 25 Å of each crystal in the slab changed the resistance by at most 0.5%. Relaxing a region about 10 Å thicker around each of those boundaries changed its resistance by at most 2%. As a second code, SIESTA with TBtrans repeated 200 of our smaller ordered boundaries in PBEsol, on the same structures and by the same formula. Of those, 95 had a guest, and 183 were drawn at random. It gave no result on 2 more. Our DFT code's whole resistance differed from SIESTA's by a median 1.3%, and by at most 20%.", "lab_check": "We found no usable measurement of the resistance of a boundary or fault in such a compound. On elemental metals' clean boundaries this method missed its lab check, as in earlier studies, since real polycrystals resisted up to several times as much.", "doubts": ["Some of these results are doubtful; see the notes after them."], "results": {"r²SCAN": {"specific_resistance_fOhm_m2": 2.04, "conductance_per_fOhm_m2": 0.3408, "perfect_crystal's_ballistic_conductance_per_fOhm_m2": {"lower grain": 1.17, "upper grain": 1.07}, "percent_of_channels_reflected": {"lower grain": 70.9, "upper grain": 68.1}, "percent_that_must_reflect_for_want_of_a_channel_at_the_same_wavevector_of_this_cell": {"lower grain": 11.0, "upper grain": 2.0}, "program's_estimate_of_the_k_sum's_error_in_the_conductance_percent": 0.5}, "PBEsol": {"specific_resistance_fOhm_m2": 1.91, "conductance_per_fOhm_m2": 0.3566, "perfect_crystal's_ballistic_conductance_per_fOhm_m2": {"lower grain": 1.18, "upper grain": 1.07}, "percent_of_channels_reflected": {"lower grain": 69.7, "upper grain": 66.5}, "percent_that_must_reflect_for_want_of_a_channel_at_the_same_wavevector_of_this_cell": {"lower grain": 12.0, "upper grain": 2.0}, "program's_estimate_of_the_k_sum's_error_in_the_conductance_percent": 0.5}, "LAK": {"specific_resistance_fOhm_m2": 2.09, "conductance_per_fOhm_m2": 0.334, "perfect_crystal's_ballistic_conductance_per_fOhm_m2": {"lower grain": 1.16, "upper grain": 1.06}, "percent_of_channels_reflected": {"lower grain": 71.3, "upper grain": 68.6}, "percent_that_must_reflect_for_want_of_a_channel_at_the_same_wavevector_of_this_cell": {"lower grain": 11.0, "upper grain": 2.0}, "program's_estimate_of_the_k_sum's_error_in_the_conductance_percent": 0.5}, "PBEsol+SOC": {"no_result": "It ran out of memory."}}, "range_across_methods_as_percent_of_their_mean": 9.1, "resistivity_that_one_such_boundary_across_a_line_every_10_nm_would_add_uOhm_cm": {"r²SCAN": 20.4, "PBEsol": 19.1, "LAK": 20.9}, "copper_calculated_likewise": {"boundary": "Σ5 (210)[001] symmetric tilt boundary", "specific_resistance_fOhm_m2": {"r²SCAN": 0.142, "PBEsol": 0.14, "LAK": 0.146}, "this_boundary's_over_that": {"r²SCAN": 14, "PBEsol": 14, "LAK": 14}}, "the_boundary": {"about": "In r²SCAN, for the clean boundary in the periodic bicrystal. A bond joins unlike atoms within 2.83 Å. An atom is disturbed if its neighbours lie, as a root mean square, over a tenth of the shortest bond from their places in either grain.", "lattice_constants_A": [4.525, 4.525, 4.525], "energy_J_m2": 1.296, "excess_volume_A3_per_A2": 0.7, "repeat's_area_A2": 61.4, "the_boundary's_plane_is": "no mirror or glide plane", "disturbed_atoms_per_nm2": 55.3, "net_bonds_missing_per_nm2": 19.5, "shortest_distances_A": {"bicrystal": {"Hf–Hf": 3.09, "Hf–N": 2.1, "N–N": 2.76}, "bulk": {"Hf–Hf": 3.2, "Hf–N": 2.26, "N–N": 3.2}}}, "its_electrons": {"method": "r²SCAN", "percent_reflected_at_0.15_eV_below_the_Fermi_level_at_it_and_0.15_eV_above": [70, 70, 69]}, "structure": {"repeat_in_the_plane_A": [[6.3998, 0.0, 0.0], [3.1999, 9.5997, 0.0]], "lower_crystal": {"fills_the_heights_below_A": 4.116, "vectors_A": [[-3.1999, 0.0, 0.0], [0.0, -9.5997, 0.0], [1.5999, -2.6666, 0.7542]], "atoms_A": [["Hf", 4.0, 6.133, 6.755], ["N", 4.0, 2.933, 9.018]]}, "atoms_between_A": [["N", 4.0, 9.325, 4.498], ["N", 7.2, 9.329, 4.493], ["Hf", 2.398, 4.534, 4.481], ["Hf", 5.602, 4.534, 4.481], ["N", 5.598, 6.658, 5.245], ["N", 2.402, 6.658, 5.245], ["Hf", 4.0, 1.858, 5.241], ["Hf", 0.8, 1.858, 5.234], ["N", 7.2, 3.994, 5.991], ["N", 4.0, 3.996, 5.989], ["Hf", 8.797, 8.791, 6.001], ["Hf", 5.602, 8.791, 6.001], ["N", 2.396, 1.335, 6.743], ["N", 5.604, 1.335, 6.743], ["Hf", 4.0, 6.131, 6.768], ["Hf", 7.2, 6.132, 6.767], ["Hf", 5.599, 3.473, 7.506], ["Hf", 2.401, 3.473, 7.506], ["N", 7.2, 8.269, 7.513], ["N", 4.0, 8.266, 7.517], ["Hf", 4.0, 0.802, 8.252], ["Hf", 0.8, 0.8, 8.272], ["N", 2.405, 5.61, 8.272], ["N", 5.595, 5.61, 8.272], ["Hf", 5.606, 7.739, 9.017], ["N", 4.0, 2.928, 9.019], ["N", 7.2, 2.93, 9.021], ["Hf", 8.794, 7.739, 9.017], ["Hf", 7.2, 5.058, 9.744], ["Hf", 4.0, 5.062, 9.762], ["N", 5.625, 0.247, 9.791], ["N", 2.375, 0.247, 9.791], ["Hf", 2.398, 2.377, 10.505], ["Hf", 5.602, 2.377, 10.505], ["N", 4.0, 7.197, 10.536], ["N", 7.2, 7.188, 10.547], ["Hf", 7.2, 9.363, 11.266], ["N", 5.604, 4.533, 11.275], ["N", 2.396, 4.533, 11.275], ["Hf", 4.0, 9.296, 11.393], ["N", 4.0, 1.838, 11.981], ["N", 0.8, 1.869, 11.999], ["Hf", 5.581, 6.72, 12.101], ["Hf", 2.419, 6.72, 12.101], ["N", 8.743, 8.791, 12.76], ["N", 5.657, 8.791, 12.76], ["Hf", 4.0, 3.932, 12.776], ["Hf", 7.2, 3.995, 12.79], ["N", 4.0, 6.025, 13.472], ["N", 7.2, 6.191, 13.567], ["Hf", 5.604, 1.291, 13.58], ["Hf", 2.396, 1.291, 13.58], ["N", 2.405, 3.494, 14.193], ["N", 5.595, 3.494, 14.193], ["Hf", 7.2, 8.233, 14.424], ["Hf", 5.559, 5.632, 15.015], ["Hf", 2.441, 5.632, 15.015], ["Hf", 4.0, 9.129, 15.687], ["Hf", 7.2, 2.927, 15.721], ["Hf", 4.0, 2.852, 15.723], ["N", 5.591, 7.652, 15.749], ["N", 8.809, 7.652, 15.749], ["N", 2.361, 1.23, 15.762], ["N", 5.64, 1.23, 15.762], ["Hf", 5.579, 1.21, 17.871], ["Hf", 2.421, 1.21, 17.871], ["Hf", 5.631, 7.56, 17.879], ["Hf", 8.769, 7.56, 17.879], ["N", 4.0, 9.207, 17.912], ["Hf", 2.404, 4.462, 17.982], ["Hf", 5.596, 4.462, 17.982], ["N", 4.0, 2.808, 18.01], ["N", 7.2, 2.807, 18.01], ["N", 7.2, 9.205, 18.112], ["N", 7.2, 6.067, 18.129], ["N", 4.0, 6.086, 18.143], ["N", 5.601, 1.212, 20.245], ["N", 2.399, 1.212, 20.245], ["N", 2.401, 4.426, 20.258], ["N", 5.6, 4.426, 20.258], ["N", 5.598, 7.635, 20.26], ["N", 8.802, 7.635, 20.26], ["Hf", 4.0, 9.221, 20.263], ["Hf", 4.0, 2.807, 20.249], ["Hf", 7.2, 2.817, 20.248], ["Hf", 7.2, 9.22, 20.296], ["Hf", 4.0, 6.026, 20.31], ["Hf", 7.2, 6.03, 20.312], ["N", 4.0, 9.225, 22.497], ["N", 7.2, 9.226, 22.528], ["Hf", 5.6, 4.418, 22.568], ["Hf", 2.4, 4.418, 22.568], ["N", 7.2, 2.82, 22.501], ["Hf", 5.6, 7.63, 22.573], ["N", 4.0, 2.822, 22.505], ["Hf", 8.801, 7.63, 22.573], ["Hf", 5.602, 1.224, 22.569], ["Hf", 2.399, 1.224, 22.569], ["N", 4.0, 6.027, 22.552], ["N", 7.2, 6.024, 22.559], ["N", 5.6, 1.226, 24.836], ["N", 5.601, 4.426, 24.831], ["N", 5.601, 7.623, 24.836], ["N", 2.401, 1.226, 24.836], ["N", 2.4, 4.426, 24.831], ["N", 8.799, 7.623, 24.836], ["Hf", 4.0, 2.826, 24.784], ["Hf", 4.0, 6.022, 24.793], ["Hf", 4.0, 9.23, 24.779], ["Hf", 7.2, 2.825, 24.778], ["Hf", 7.2, 6.021, 24.799], ["Hf", 7.2, 9.23, 24.781]], "upper_crystal": {"fills_the_heights_above_A": 25.937, "vectors_A": [[3.1999, 0.0, 0.0], [0.0, 3.1999, 0.0], [-1.5999, -1.5999, 2.2627]], "atoms_A": [["Hf", 5.6, 4.426, 22.543], ["N", 5.6, 1.226, 24.805]]}}, "notes_on_the_results": {"doubts": ["Few or none of the search's random starts led straight to this form, so a lower one may well exist.", "In the transmission's longer slab r²SCAN leaves a force of 0.20 eV/Å on a relaxed atom."]}, "run_times": ["r²SCAN relaxation between two leads, in our DFT code (184 atoms): 1,254 s on 32 vCPUs (AMD EPYC 9755).", "r²SCAN transmission in our DFT code (276 atoms): 395 s on one H100.", "PBEsol transmission in our DFT code (276 atoms): 357 s on one H100.", "LAK transmission in our DFT code (276 atoms): 417 s on one H100.", "transmission in our DFT code, with no result as it ran out of memory, 3 runs: 38 to 49 s each on one H100.", "PBEsol+SOC transmission in our DFT code, in which at least one calculation stopped for want of memory, 3 runs: 3 to 16 s each on 32 vCPUs (AMD EPYC, Intel Xeon)."]}